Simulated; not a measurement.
{"molecule": "Mo(EtCp)2H", "what": "The cross section and rate for the ionisation of bis(ethylcyclopentadienyl)hydridomolybdenum by electrons, with its polarisability, in the gas", "formula": "C14H19Mo", "ligands": {"EtCp": "ethylcyclopentadienyl"}, "about": "Each species is calculated as one molecule in vacuum, in its lowest form found. Molecules are chosen to fill series, and some have never been made.", "series": ["The ions of MoHX2, in the gas", "The ions of Mo(EtCp)ₙH, in the gas", "The ions of Mo(EtCp)₃₋ₙHₙ, in the gas", "The ions of Mo(EtCp)2Hₙ, in the gas"], "method": {"structure": "The lowest form found of the neutral, a doublet, from starts that the learned potential OrbMol-v2 proposed. It was relaxed in ωB97X-D3(BJ), in PySCF.", "cross_section": "The binary-encounter-Bethe (BEB) model of Kim and Rudd (Phys. Rev. A 50, 3954), a formula with no fitted constant, on the binding and kinetic energies of Hartree–Fock orbitals from PySCF 2.15.1. Those are in def2-TZVP. The level with the largest share (96%) of the orbital that ωB97X-D3(BJ)'s ion lacks is moved to ωB97M-V's vertical ionisation energy, as is any that lies above that, and the others keep Hartree–Fock's energies, which are often too deep. The rates depend strongly on those levels, so they're rougher than the peak. It's the total over all the ions that a collision gives, but leaves out excitation followed by autoionisation. Orbitals of like energies are listed together. Atoms beyond Ne have that basis uncontracted, and SBKJC core potentials, after Huo and Kim (Chem. Phys. Lett. 319, 576). Ionisation from those cores is left out.", "on_G₀W₀'s_levels": "The same sum, on ωB97X-D3(BJ)'s orbitals in that basis, with their binding energies from PySCF's G₀W₀ (density-fitted, by analytic continuation), and with no level moved. Each estimates a band of the photoelectron spectrum, without spin–orbit coupling, though beyond about 20 eV a real band often breaks up into satellites. Levels that DFT puts deeper than 40 eV only keep DFT's energies, and are marked so. A level's make-up is Löwdin's, in the free atoms' orbitals. Each spin has levels of its own, which only roughly stand for the ion's multiplets.", "dipole_and_polarisability": "ωB97M-V without its VV10 term, in PySCF, with all electrons in x2c-TZVPPall and diffuse functions. The polarisability is the electronic part alone, from the dipole in small static fields."}, "checks_against_measurements": ["On 1 measured peak cross section of a transition metal's compound, BEB on Hartree–Fock's levels is off by 0.30 Å² (2.0%), but that is too few to judge. BEB on G₀W₀'s levels is off by 9.7%.", "The rates, and the cross sections away from the peak, aren't checked.", "On 23 measured first photoelectron bands of transition metals' compounds (mostly closed shells), G₀W₀ is off by a mean of 0.25 eV (2.6%) and at most 0.7 eV, which passes the limit of 5% that was set beforehand. Their deeper levels aren't checked.", "On 16 measured polarisabilities (of hydrides, halides, three metallocenes and OsO4), ωB97M-V is off by a mean of 0.31 Å³ (3.6%), which passes the limit of 6% that was set beforehand, as do its trends. It had no case like this one, so this counts as unchecked."], "vertical_ionisation_energy_eV": {"ωB97M-V": 5.98, "PBE0-D3(BJ)": 5.91, "r²SCAN-D4": 5.94, "B2GP-PLYP-D3(BJ)": 6.03}, "Hartree–Fock_orbitals_[binding_eV,kinetic_eV,electrons]": [[6.9, 42.7, 1, "moved to the ionisation energy"], [7.7, 42.2, 1], [8.6, 39.0, 1], [8.9, 32.1, 2], [9.2, 38.2, 2], [9.6, 34.6, 2], [10.1, 33.1, 2], [10.4, 26.6, 2], [12.8, 30.4, 2], [13.2, 34.3, 8], [13.6, 31.0, 3], [13.8, 29.9, 1], [14.4, 34.8, 4], [15.0, 32.0, 8], [15.2, 32.9, 2], [15.8, 30.1, 4], [16.6, 24.1, 3], [16.8, 23.1, 1], [18.5, 30.8, 4], [19.6, 32.0, 4], [20.3, 35.3, 4], [22.9, 35.9, 4], [25.9, 40.6, 6], [26.3, 40.6, 2], [28.5, 36.6, 4], [31.9, 38.8, 4], [47.7, 50.5, 1], [49.2, 49.1, 3], [50.8, 49.2, 2], [80.7, 32.7, 2], [305.6, 435.9, 28]], "BEB_cross_section_Å²": {"8 eV": 0.403, "10 eV": 1.44, "12 eV": 3.48, "15 eV": 7.1, "20 eV": 15.0, "30 eV": 26.6, "50 eV": 36.1, "70 eV": 38.1, "100 eV": 36.9, "200 eV": 29.2, "500 eV": 17.0, "1000 eV": 10.3}, "its_peak": {"eV": 72, "Å²": 38.1}, "BEB_rate_coefficient_for_Maxwellian_electrons_m³_per_s": {"kT = 2 eV": {"value": 2.1e-15, "with_the_methods'_highest_and_lowest_ionisation_energies": [2e-15, 2.1e-15]}, "kT = 3 eV": {"value": 1.2e-14, "with_the_methods'_highest_and_lowest_ionisation_energies": [1.2e-14, 1.2e-14]}, "kT = 5 eV": {"value": 6.1e-14, "with_the_methods'_highest_and_lowest_ionisation_energies": [6e-14, 6.1e-14]}, "kT = 10 eV": {"value": 2.8e-13, "with_the_methods'_highest_and_lowest_ionisation_energies": [2.8e-13, 2.8e-13]}}, "on_G₀W₀'s_levels": {"G₀W₀_levels_[binding_eV,kinetic_eV,electrons,make-up]": [[5.9, 42.9, 1, "72% Mo 4d, 26% C 2p"], [6.3, 43.4, 1, "73% Mo 4d, 25% C 2p"], [6.6, 47.7, 1, "83% Mo 4d"], [8.6, 33.0, 4, "87% C 2p"], [9.2, 36.9, 2, "68% C 2p, 24% Mo 4d"], [9.4, 28.6, 2, "52% H 1s, 34% Mo 4d"], [9.6, 35.8, 2, "72% C 2p, 24% Mo 4d"], [12.0, 33.7, 6, "67% C 2p, 31% H 1s"], [12.2, 35.8, 4, "76% C 2p"], [12.6, 31.2, 4, "74% C 2p, 22% H 1s"], [13.0, 35.4, 4, "76% C 2p"], [13.6, 27.7, 2, "80% C 2p"], [13.6, 34.2, 7, "72% C 2p, 23% H 1s"], [13.7, 33.5, 1, "67% C 2p, 27% H 1s"], [14.4, 30.7, 4, "70% C 2p, 24% H 1s"], [15.3, 24.4, 4, "69% C 2p, 24% H 1s"], [16.6, 32.4, 4, "61% C 2p, 21% H 1s"], [17.4, 31.5, 4, "52% C 2p, 26% H 1s"], [17.9, 36.0, 4, "50% C 2p, 24% C 2s"], [20.2, 36.7, 4, "37% C 2s, 31% C 2p"], [22.2, 41.4, 8, "53% C 2s, 29% C 2p"], [24.5, 37.3, 4, "59% C 2s, 20% C 2p"], [26.7, 39.4, 4, "63% C 2s, 22% C 2p"], [43.4, 49.9, 2, "98% Mo 4p", "DFT's"], [44.3, 49.4, 3, "96% Mo 4p", "DFT's"], [45.2, 48.8, 1, "94% Mo 4p", "DFT's"], [71.2, 33.0, 2, "94% Mo 4s", "DFT's"], [279.6, 435.5, 28, "99% C 1s", "DFT's"]], "BEB_cross_section_Å²": {"8 eV": 0.868, "10 eV": 2.58, "12 eV": 4.98, "15 eV": 10.3, "20 eV": 19.8, "30 eV": 33.1, "50 eV": 43.0, "70 eV": 44.6, "100 eV": 42.8, "200 eV": 33.3, "500 eV": 19.3, "1000 eV": 11.6}, "its_peak": {"eV": 68, "Å²": 44.6}, "BEB_rate_coefficient_for_Maxwellian_electrons_m³_per_s": {"kT = 2 eV": 3.3e-15, "kT = 3 eV": 1.7e-14, "kT = 5 eV": 8.2e-14, "kT = 10 eV": 3.5e-13}, "agreement": "Its first level, at 5.87 eV, is 2% below ωB97M-V's vertical ionisation energy. Its peak is 17% above that on Hartree–Fock's levels, and its rate at kT = 3 eV is 47% above theirs."}, "in_ωB97M-V": {"dipole_moment_D": 0.36, "mean_polarisability_Å³": 28.1}, "atoms_in_ωB97X-D3(BJ)_Å": "Mo 0.000 0.000 0.000; C -1.689 1.025 1.159; C -0.534 1.155 1.987; C 0.018 2.456 2.507; C 1.493 2.415 2.896; C -0.075 -0.152 2.305; C -0.949 -1.103 1.683; C -1.961 -0.370 0.973; H -2.272 1.857 0.765; H -0.153 3.235 1.747; H -0.588 2.741 3.386; H 2.110 2.113 2.037; H 1.675 1.701 3.715; H 1.834 3.404 3.239; H 0.791 -0.388 2.921; H -0.886 -2.186 1.781; H -2.811 -0.793 0.441; C 0.158 0.181 -2.278; C 1.503 0.225 -1.804; C 2.487 1.329 -2.088; C 3.631 1.441 -1.086; C 1.765 -0.991 -1.117; C 0.584 -1.802 -1.166; C -0.417 -1.075 -1.897; H -0.328 0.967 -2.855; H 1.936 2.281 -2.143; H 2.898 1.150 -3.098; H 4.292 2.284 -1.339; H 4.249 0.529 -1.074; H 3.239 1.598 -0.069; H 2.705 -1.260 -0.638; H 0.486 -2.812 -0.769; H -1.410 -1.434 -2.163; H 0.856 1.436 0.107", "run_times": ["ωB97X-D3(BJ) relaxations of a neutral species, with its vibrations, and its single points in four functionals and with spin–orbit coupling, and its ions at that structure, its Hartree–Fock orbitals and its dipole in small fields, in PySCF (34 atoms): 5,772 s on 16 vCPUs (AMD EPYC).", "ωB97X-D3(BJ) single points of a neutral and its cation, with the neutral's Hartree–Fock orbitals and G0W0 levels, in PySCF (34 atoms): 1,071 s on 32 vCPUs (AMD EPYC)."]}